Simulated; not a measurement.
{"formula": "La2Ni4GaSb3", "space_group": "P-4m2", "property": "surface energy and work function", "of": {"face": "(1 0 0)", "terminations": ["LaNi2GaSb, with LaNi2Sb2 at 2.18 Å beneath it as cut", "LaNi2Sb2, with LaNi2GaSb at 2.18 Å beneath it as cut"]}, "method": {"name": "r²SCAN on a slab", "program": "dft", "known_error": "In our r²SCAN tests, work functions were 0.2 eV too low on average and up to 0.7 (37 faces of 16 crystals), and five elements' mean surface energies within 21% of measurement; compounds' are untested."}, "notes": ["The slab has no spin, so any moment that Ni would take up at the face is left out.", "The surface stress is rough: in our test on one face of a metal, it went from 0.8 to 1.9 N/m with the mesh and the thickness.", "The cut breaks 13.5 La–Ni (3.33 to 3.37 Å), 11.3 La–Sb (3.31 to 3.37 Å), 6.8 Ni–Sb (2.50 to 2.55 Å), 4.5 Ga–Sb (3.09 Å), 2.3 La–Ga (3.37 Å) and 2.3 Ni–Ga (2.50 Å) bonds per nm², besides 4.5 Ni–Ni (3.09 Å) contacts, for the two new faces together.", "The slab's two sides differ, so its energy and stress are their means, and any pair of numbers is in the order of the terminations.", "The slab is bare and stoichiometric. A learned potential (PET-OMat) chose its cut and starting positions, from which r²SCAN relaxed it, with its middle held. A reconstruction may have been missed, and no other thickness was tried.", "The values leave out spin–orbit coupling."], "structure": {"cell": {"a": 4.367, "c": 10.151}, "sites": [["La", "2g", 0, 0.5, 0.2478], ["Ni", "1a", 0, 0, 0], ["Ni", "1b", 0.5, 0.5, 0], ["Ni", "2g", 0, 0.5, 0.6204], ["Ga", "1c", 0.5, 0.5, 0.5], ["Sb", "1d", 0, 0, 0.5], ["Sb", "2g", 0, 0.5, 0.8705]], "relaxed_in": "r²SCAN", "starting_structure": "a calculated one from the Alexandria database", "slab": {"atoms": 30, "thickness_A": 13.1, "surface_cell": {"a": 4.37, "b": 10.15, "gamma": 90.0}}}, "values": {"mean_surface_energy_J_per_m2": 1.11, "work_function_eV": [3.96, 3.98], "mean_tensile_surface_stress_averaged_over_directions_N_per_m": 2.0, "outer_atoms_move_out_from_slab_middle_A": [{"La": -0.11, "Ni": {"least": -0.33, "greatest": -0.03}, "Ga": 0.11, "Sb": 0.28}, {"La": -0.15, "Ni": {"least": -0.42, "greatest": -0.17}, "Sb": 0.21}]}, "ground_state": {"method": "r²SCAN", "program": "dft", "energy_above_hull_meV_per_atom": 26, "magnetic_order": "none"}, "run_times": {"this_property": ["The learned potential PET-OMat, first guess at the structure, which DFT may not use (10 atoms): 17 s on 4 vCPUs (AMD EPYC).", "The learned potential PET-OMat, screening and relaxations of candidate slabs, 3 runs (at most 112 atoms): from 27 s (1 face) to 5.8 min (13 faces) on 16 vCPUs (AMD EPYC), summing to 6.9 min.", "r²SCAN relaxation in a fixed cell, 4 runs (cell with vacuum): from 2.0 min (20 atoms, 81 k-points, 4 steps) to 10 min (40 atoms, 45 k-points, 6 steps) on 16 vCPUs, summing to 28 min.", "r²SCAN single point, 8 runs: from 22 s (10 atoms, 1,183 k-points) to 4.6 min (40 atoms, 91 k-points, cell with vacuum) on 16 vCPUs, summing to 16 min.", "Together these used 13 vCPU-hours.", "These runs were for 4 cuts of its faces together."]}}